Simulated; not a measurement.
{"series": "Core levels after adsorption of the disubstituted silanes, SiH2X2, on bare β-Si₃N₄(0001)", "what_changes": "the group X", "about": "These values are gathered from the members' own records, and the series may have further members that aren't given here. A pair of members is compared in the methods that have both. The methods disagree on it if two put it in opposite orders, each by more than any stated margin, and it's otherwise too close to tell if one is within that margin. Signs are counted likewise. A percentage is null where the mean size is within the margin. Agreement between methods doesn't show that they're right.", "quantities": [{"quantity": "Si 2p3/2 binding energy from the clean face's vacuum level, in eV", "methods_and_checks": ["Plane-wave PAW DFT in VASP 6.6.1, as the difference of total energies with and without a core hole, corrected on a surface for the hole's periodic images. Each functional takes the same structure, which r²SCAN+rVV10 in our DFT code relaxed, mostly from a learned potential's proposal. Each element's binding energies are tied to one measured line, so the functionals' agreement on their size shows little, and it's their changes between members that test them. The runs have a frozen core, and on our test molecules r²SCAN's 2p shifts of Al, Si, P and S were on average 6 to 7% larger than all-electron PySCF's, by up to 0.6 eV, and some metals' were off by as large a share or more. A small shift whose initial- and final-state parts nearly cancel can be off by a larger one. A member with unlike atoms of an element gives the sort that its note names. Unless the quantity names an element, that atom can be of another element from one member to the next, as the one that binds comes first. Outside metals each face has its own zero, its vacuum level, so a change of binding energy between faces includes that of their potentials, and spectra wouldn't show it as it stands. Members can differ in their site and coverage, and their own records have the known errors."], "members": [{"member": "SiH2I2", "note": "2p3/2 of Si in SiH2I2, bonded to 2 H and 2 I; its sort is unchecked against measurements", "r²SCAN": 107.84, "HSE06": 108.0, "PBEsol": 107.71}, {"member": "SiH2(NEt2)2", "note": "2p3/2 of Si in SiH2(NEt2)2, bonded to 2 H and 2 N, and to N of the surface; its own record has a doubt; its sort is unchecked against measurements", "r²SCAN": 106.76, "HSE06": 106.81, "PBEsol": 106.67}, {"member": "SiH2(NHtBu)2", "note": "2p3/2 of Si in SiH2(NHtBu)2, bonded to 2 H and 2 N, and to N of the surface; its own record has a doubt; its sort is unchecked against measurements", "r²SCAN": 106.69, "HSE06": 106.75, "PBEsol": 106.6}], "agreement": {"margin": 0.1, "all methods": {"on_each_member's_sign": {"agree": 3, "disagree": 0}, "on_each_pair's_order": {"agree": 2, "disagree": 0, "too_close_to_tell": 1}}, "HSE06 against r²SCAN": {"on_each_member's_sign": {"agree": 3, "disagree": 0}, "on_each_pair's_order": {"agree": 2, "disagree": 0, "too_close_to_tell": 1}, "mean_difference": 0.09, "mean_absolute_difference_as_percent_of_the_mean_size": 0.1, "mean_absolute_difference_in_changes_between_members_as_percent_of_their_mean_size": 9.6}, "PBEsol against r²SCAN": {"on_each_member's_sign": {"agree": 3, "disagree": 0}, "on_each_pair's_order": {"agree": 2, "disagree": 0, "too_close_to_tell": 1}, "mean_difference": -0.103, "mean_absolute_difference_as_percent_of_the_mean_size": 0.1, "mean_absolute_difference_in_changes_between_members_as_percent_of_their_mean_size": 3.5}}}, {"quantity": "shift of the named atom's line from the free molecule's, in eV", "methods_and_checks": ["Plane-wave PAW DFT in VASP 6.6.1, as the difference of total energies with and without a core hole, corrected on a surface for the hole's periodic images. Each functional takes the same structure, which r²SCAN+rVV10 in our DFT code relaxed, mostly from a learned potential's proposal. Each element's binding energies are tied to one measured line, so the functionals' agreement on their size shows little, and it's their changes between members that test them. The runs have a frozen core, and on our test molecules r²SCAN's 2p shifts of Al, Si, P and S were on average 6 to 7% larger than all-electron PySCF's, by up to 0.6 eV, and some metals' were off by as large a share or more. A small shift whose initial- and final-state parts nearly cancel can be off by a larger one. A member with unlike atoms of an element gives the sort that its note names. Unless the quantity names an element, that atom can be of another element from one member to the next, as the one that binds comes first. Outside metals each face has its own zero, its vacuum level, so a change of binding energy between faces includes that of their potentials, and spectra wouldn't show it as it stands. Members can differ in their site and coverage, and their own records have the known errors."], "members": [{"member": "SiH2I2", "note": "2p3/2 of Si in SiH2I2, bonded to 2 H and 2 I; counted from free SiH2I2's Si bonded to 2 H and 2 I; its sort is unchecked against measurements", "r²SCAN": -0.18, "HSE06": -0.07, "PBEsol": -0.26}, {"member": "SiH2(NEt2)2", "note": "2p3/2 of Si in SiH2(NEt2)2, bonded to 2 H and 2 N, and to N of the surface; counted from free SiH2(NEt2)2's Si bonded to 2 H and 2 N; its own record has a doubt; its sort is unchecked against measurements", "r²SCAN": 0.64, "HSE06": 0.65, "PBEsol": 0.61}, {"member": "SiH2(NHtBu)2", "note": "2p3/2 of Si in SiH2(NHtBu)2, bonded to 2 H and 2 N, and to N of the surface; counted from free SiH2(NHtBu)2's Si bonded to 2 H and 2 N; its own record has a doubt; its sort is unchecked against measurements", "r²SCAN": 0.42, "HSE06": 0.44, "PBEsol": 0.39}], "agreement": {"margin": 0.1, "all methods": {"on_each_member's_sign": {"agree": 2, "disagree": 0, "too_close_to_tell": 1}, "on_each_pair's_order": {"agree": 3, "disagree": 0}}, "HSE06 against r²SCAN": {"on_each_member's_sign": {"agree": 2, "disagree": 0, "too_close_to_tell": 1}, "on_each_pair's_order": {"agree": 3, "disagree": 0}, "mean_difference": 0.0467, "mean_absolute_difference_as_percent_of_the_mean_size": 11.3, "mean_absolute_difference_in_changes_between_members_as_percent_of_their_mean_size": 12.2}, "PBEsol against r²SCAN": {"on_each_member's_sign": {"agree": 3, "disagree": 0}, "on_each_pair's_order": {"agree": 3, "disagree": 0}, "mean_difference": -0.0467, "mean_absolute_difference_as_percent_of_the_mean_size": 11.3, "mean_absolute_difference_in_changes_between_members_as_percent_of_their_mean_size": 6.1}}}, {"quantity": "shift from the substrate's own line, of a surface atom that the species has changed, in eV", "methods_and_checks": ["Plane-wave PAW DFT in VASP 6.6.1, as the difference of total energies with and without a core hole, corrected on a surface for the hole's periodic images. Each functional takes the same structure, which r²SCAN+rVV10 in our DFT code relaxed, mostly from a learned potential's proposal. Each element's binding energies are tied to one measured line, so the functionals' agreement on their size shows little, and it's their changes between members that test them. The runs have a frozen core, and on our test molecules r²SCAN's 2p shifts of Al, Si, P and S were on average 6 to 7% larger than all-electron PySCF's, by up to 0.6 eV, and some metals' were off by as large a share or more. A small shift whose initial- and final-state parts nearly cancel can be off by a larger one. A member with unlike atoms of an element gives the sort that its note names. Unless the quantity names an element, that atom can be of another element from one member to the next, as the one that binds comes first. Outside metals each face has its own zero, its vacuum level, so a change of binding energy between faces includes that of their potentials, and spectra wouldn't show it as it stands. Members can differ in their site and coverage, and their own records have the known errors."], "members": [{"member": "SiH2I2", "note": "2p3/2 of surface Si bonded to 3 N, and to I of the species; its sort is unchecked against measurements", "r²SCAN": 0.08, "HSE06": 0.19, "PBEsol": 0.09}, {"member": "SiH2(NEt2)2", "note": "2p3/2 of surface Si bonded to 3 N, and to N of the species; the mean of 1 at -0.05 and 1 at 0.84 in r²SCAN; its own record has a doubt; its sort is unchecked against measurements", "r²SCAN": 0.39, "HSE06": 0.43, "PBEsol": 0.38}, {"member": "SiH2(NHtBu)2", "note": "2p3/2 of surface Si bonded to 3 N, and to N of the species; the mean of 1 at -0.09 and 1 at 0.53 in r²SCAN; its own record has a doubt; its sort is unchecked against measurements", "r²SCAN": 0.22, "HSE06": 0.24, "PBEsol": 0.21}], "agreement": {"margin": 0.1, "all methods": {"on_each_member's_sign": {"agree": 2, "disagree": 0, "too_close_to_tell": 1}, "on_each_pair's_order": {"agree": 2, "disagree": 0, "too_close_to_tell": 1}}, "HSE06 against r²SCAN": {"on_each_member's_sign": {"agree": 2, "disagree": 0, "too_close_to_tell": 1}, "on_each_pair's_order": {"agree": 2, "disagree": 0, "too_close_to_tell": 1}, "mean_difference": 0.0567, "mean_absolute_difference_as_percent_of_the_mean_size": 24.6, "mean_absolute_difference_in_changes_between_members_as_percent_of_their_mean_size": 29.0}, "PBEsol against r²SCAN": {"on_each_member's_sign": {"agree": 2, "disagree": 0, "too_close_to_tell": 1}, "on_each_pair's_order": {"agree": 3, "disagree": 0}, "mean_difference": -0.00333, "mean_absolute_difference_as_percent_of_the_mean_size": 4.3, "mean_absolute_difference_in_changes_between_members_as_percent_of_their_mean_size": 6.5}}}, {"quantity": "N 1s binding energy from the clean face's vacuum level, in eV", "methods_and_checks": ["Plane-wave PAW DFT in VASP 6.6.1, as the difference of total energies with and without a core hole, corrected on a surface for the hole's periodic images. Each functional takes the same structure, which r²SCAN+rVV10 in our DFT code relaxed, mostly from a learned potential's proposal. Each element's binding energies are tied to one measured line, so the functionals' agreement on their size shows little, and it's their changes between members that test them. The runs have a frozen core, and on our test molecules r²SCAN's 2p shifts of Al, Si, P and S were on average 6 to 7% larger than all-electron PySCF's, by up to 0.6 eV, and some metals' were off by as large a share or more. A small shift whose initial- and final-state parts nearly cancel can be off by a larger one. A member with unlike atoms of an element gives the sort that its note names. Unless the quantity names an element, that atom can be of another element from one member to the next, as the one that binds comes first. Outside metals each face has its own zero, its vacuum level, so a change of binding energy between faces includes that of their potentials, and spectra wouldn't show it as it stands. Members can differ in their site and coverage, and their own records have the known errors."], "members": [{"member": "SiH2(NEt2)2", "note": "1s of N in SiH2(NEt2)2, bonded to 2 C and Si, and to Si of the surface; the mean of 1 at 404.67 and 1 at 405.15 in r²SCAN; its own record has a doubt; its sort is unchecked against measurements", "r²SCAN": 404.91, "HSE06": 404.99, "PBEsol": 405.05}, {"member": "SiH2(NHtBu)2", "note": "1s of N in SiH2(NHtBu)2, bonded to H, C and Si, and to Si of the surface; the mean of 1 at 403.85 and 1 at 404.72 in r²SCAN; its own record has a doubt; its sort is unchecked against measurements", "r²SCAN": 404.28, "HSE06": 404.34, "PBEsol": 404.38}], "agreement": {"margin": 0.1, "all methods": {"on_each_member's_sign": {"agree": 2, "disagree": 0}, "on_each_pair's_order": {"agree": 1, "disagree": 0}}, "HSE06 against r²SCAN": {"on_each_member's_sign": {"agree": 2, "disagree": 0}, "on_each_pair's_order": {"agree": 1, "disagree": 0}, "mean_difference": 0.07, "mean_absolute_difference_as_percent_of_the_mean_size": 0.0, "mean_absolute_difference_in_changes_between_members_as_percent_of_their_mean_size": 3.2}, "PBEsol against r²SCAN": {"on_each_member's_sign": {"agree": 2, "disagree": 0}, "on_each_pair's_order": {"agree": 1, "disagree": 0}, "mean_difference": 0.12, "mean_absolute_difference_as_percent_of_the_mean_size": 0.0, "mean_absolute_difference_in_changes_between_members_as_percent_of_their_mean_size": 6.3}}}, {"quantity": "C 1s binding energy from the clean face's vacuum level, in eV", "methods_and_checks": ["Plane-wave PAW DFT in VASP 6.6.1, as the difference of total energies with and without a core hole, corrected on a surface for the hole's periodic images. Each functional takes the same structure, which r²SCAN+rVV10 in our DFT code relaxed, mostly from a learned potential's proposal. Each element's binding energies are tied to one measured line, so the functionals' agreement on their size shows little, and it's their changes between members that test them. The runs have a frozen core, and on our test molecules r²SCAN's 2p shifts of Al, Si, P and S were on average 6 to 7% larger than all-electron PySCF's, by up to 0.6 eV, and some metals' were off by as large a share or more. A small shift whose initial- and final-state parts nearly cancel can be off by a larger one. A member with unlike atoms of an element gives the sort that its note names. Unless the quantity names an element, that atom can be of another element from one member to the next, as the one that binds comes first. Outside metals each face has its own zero, its vacuum level, so a change of binding energy between faces includes that of their potentials, and spectra wouldn't show it as it stands. Members can differ in their site and coverage, and their own records have the known errors."], "members": [{"member": "SiH2(NEt2)2", "note": "1s of C in SiH2(NEt2)2, bonded to 2 H, N and C; the mean of 1 at 290.77 and 3 at 291.48 in r²SCAN; its own record has a doubt; its sort is unchecked against measurements", "r²SCAN": 291.3, "HSE06": 291.34, "PBEsol": 291.31}, {"member": "SiH2(NHtBu)2", "note": "1s of C in SiH2(NHtBu)2, bonded to N and 3 C; the mean of 1 at 291.63 and 1 at 292.10 in r²SCAN; its own record has a doubt; its sort is unchecked against measurements", "r²SCAN": 291.86, "HSE06": 291.94, "PBEsol": 291.94}], "agreement": {"margin": 0.1, "all methods": {"on_each_member's_sign": {"agree": 2, "disagree": 0}, "on_each_pair's_order": {"agree": 1, "disagree": 0}}, "HSE06 against r²SCAN": {"on_each_member's_sign": {"agree": 2, "disagree": 0}, "on_each_pair's_order": {"agree": 1, "disagree": 0}, "mean_difference": 0.06, "mean_absolute_difference_as_percent_of_the_mean_size": 0.0, "mean_absolute_difference_in_changes_between_members_as_percent_of_their_mean_size": 7.1}, "PBEsol against r²SCAN": {"on_each_member's_sign": {"agree": 2, "disagree": 0}, "on_each_pair's_order": {"agree": 1, "disagree": 0}, "mean_difference": 0.045, "mean_absolute_difference_as_percent_of_the_mean_size": 0.0, "mean_absolute_difference_in_changes_between_members_as_percent_of_their_mean_size": 12.5}}}]}